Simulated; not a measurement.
{"formula": "Co3(PO4)2", "space_group": "P2_1/c", "property": "effective masses", "method": {"name": "r²SCAN+U without spin–orbit coupling or phonons, as the bare bands' conductivity masses, averaged over each edge's carriers at 300 K", "program": "The DFT code and BoltzTraP2 26.3.1"}, "notes": ["A carrier's mass is the harmonic mean over directions.", "The distance to the next band is the least at one k-point, among the states within 0.1 eV of the edge.", "A density-of-states mass is that of one band with both spins which would hold as many carriers.", "The moments are held in their order, which a real crystal may have lost at 300 K. Another order, even of nearly the same energy, can halve or double a heavy mass.", "Values are capped at 50 mₑ. A heavier mass is only rough, and the interpolation's noise can make it far too light.", "These masses can depend strongly on the U, and with the same U two codes differed by a quarter in one of our tests. Real carriers in such a crystal may hop as small polarons, which are left out.", "Coordinates of k are in the reciprocal axes of the conventional cell.", "The remaining notes are on the crystal's structure and ground state.", "In our tests on oxides, the gap in r²SCAN with a U missed measured ones by 0.5 eV on average, and was about as often too wide as too narrow.", "r²SCAN+U can choose the wrong magnetic order, or give one to a crystal that really has none."], "caution": "Some of these results are doubtful; see the notes after them.", "values": {"electron_mass_mₑ": 16, "electron_masses_by_direction_mₑ": {"at 15° from c": 8.9, "at 15° from the normal to the bc plane": 14, "along b": "over 50"}, "electron_density_of_states_mass_mₑ": 8.5, "effective_density_of_conduction_states_at_300_K_per_cm3": 6.3e+20, "conduction_bottom_at": "Γ", "distance_to_the_next_conduction_band_of_its_spin_eV": 0.0, "distance_to_the_conduction_bottom_of_the_other_spin_eV": 0.18, "hole_mass_mₑ": 7.8, "hole_masses_by_direction_mₑ": {"at 14° from the normal to the ab plane": 5.2, "along b": 9.4, "at 14° from a": 12}, "hole_density_of_states_mass_mₑ": 6.4, "effective_density_of_valence_states_at_300_K_per_cm3": 4e+20, "valence_top_at": "near k = (0, 0.22, 0)", "distance_to_the_next_valence_band_of_its_spin_eV": 0.0, "distance_to_the_valence_top_of_the_other_spin_eV": 0.07}, "structure": {"cell": {"a": 5.942, "b": 4.758, "c": 10.297, "beta": 91.35}, "sites": [["Co", "2a", 0, 0, 0], ["Co", "4e", 0.2636, 0.0166, 0.7253], ["P", "4e", 0.2428, 0.5718, 0.9034], ["O", "4e", 0.0302, 0.7237, 0.8403], ["O", "4e", 0.2251, 0.2509, 0.8974], ["O", "4e", 0.25, 0.6854, 0.043], ["O", "4e", 0.4354, 0.6833, 0.8204]], "relaxed_in": "r²SCAN+U (U = 2.3 eV on Co)", "starting_structure": "a calculated one from the Materials Project"}, "ground_state": {"method": "r²SCAN+U", "program": "dft", "energy_above_hull_meV_per_atom": 5, "magnetic_order": "ferrimagnetic", "kind_of_order_is_decided_in_this_method": false}, "notes_on_the_results": {"notes": ["Electrons, whose edge lies at Γ: 8.93 mₑ at 15° from c, 14.5 at 15° from the normal to the bc plane and 140 along b, with a harmonic mean of 15.9. Their density-of-states mass, that of one band with both spins which would hold as many carriers as all their valleys do, is 8.54 mₑ. At the edge's own wavevector, the next band of its spin lies 0.13 eV higher. Among the states within 0.1 eV of the edge, that vertical distance falls to zero. The other spin's edge lies about 0.18 eV higher.", "The remaining notes are on the crystal's structure and ground state.", "The crystal lies 5 meV per atom above another structure of this formula, a measured one (COD 1536087) in space group P2_1/c too but with its atoms arranged differently.", "The magnetic order is undecided, since the lowest states are too close to rank with confidence.", "The gap depends on the order: in r²SCAN+U and on the same k-points, another state, with opposed spins and no net moment, has a gap that is 0.09 eV wider."], "on_the_method": {"known_error": "We have no test on magnets or on bands as narrow as its electrons' and holes', whose masses depend strongly on the functional and the U, and whose real carriers often hop as small polarons."}}, "run_times": {"this_property": ["r²SCAN+U single point with band energies, 5 runs (26 atoms, 128 k-points, spin-polarised): from 72 s (bands at 69 k-points) to 3.0 min (bands at 320 k-points) on 16 vCPUs (AMD EPYC), summing to 10 min.", "BoltzTraP2, band interpolation and Boltzmann transport (26 atoms, 17 bands, 380 irreducible k-points): 9 s on 4 vCPUs (AMD EPYC).", "Together these used 2.8 vCPU-hours."]}}